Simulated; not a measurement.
{"material": "amorphous SiO₂/largely crystalline HfO₂ with an oxide layer of 75% La and 25% Hg", "family": "dipole layers between amorphous silica and largely crystalline hafnia", "design": {"dopant": "La", "codopant": "Hg", "share": 25}, "added_cations_1e14_per_cm2": {"Hg": 1.81, "La": 5.44}, "method": "Learned potentials made this structure. NEP89 quenched the two films, and PET-MAD relaxed them, and then, with every mass set to 25 u, melted the middle of the stack at 5000 K, held it at 3200 K for 4.5 ps, cooled it to 1400 K in 9 ps and then to 100 K, and relaxed it. r²SCAN at 500 eV (PAW, Γ point, dipole correction) then relaxed it for up to 12 steps, towards 0.12 eV/Å. Atoms tagged 0 stayed where the potentials put them, and those tagged 2 moved as one body. The undoped stacks' and crystalline oxides' values were calculated beforehand in the DFT code, with the same PAW files. A threshold shift is the vacuum step of a blank, which is the same stack with a layer of HfO₂, less this stack's.", "check_against_measurements": "This method missed its check: for six elements, differences between mean shifts were 0.32 V off, where 0.25 was allowed and predicting no change gives 0.44. That supports a large change's direction, and not its size. The other quantities are unchecked. No measured shift was compared for Hg.", "limits": "There is no silicon channel, gate metal or fixed charge, and the layer was put at the interface by hand. The potentials have no explicit long-range electrostatics. PET-MAD's energies favour large dipoles more than r²SCAN's do, so it probably exaggerates differences between layers. The slab's free faces can set its gap. The melt's height is fixed by an assumed volume for each oxide, which the added thickness mostly repeats.", "note": "This is one small glass. Its step scatters from glass to glass by 0.6 to 1.2 V, depending on the layer, so only the mean of many is a prediction. A state's shares are as the DFT code divides it among the atoms, and another division would give other shares.", "zero_of_the_shifts": "The blank only adds HfO₂ to HfO₂, which should shift nothing, yet its vacuum step lies 0.26 ± 0.05 V from that of the stack with no layer, for an unknown cause. So the zero of these shifts is unsure by about that much, and those from the blank were mostly more negative than the measured ones.", "threshold_shift_of_all_cells_V": {"mean": -0.756, "standard_error": 0.068, "cells": 102, "mean_from_the_stack_with_no_layer": -0.483}, "r2SCAN": {"vacuum_step_hafnia_less_silica_eV": -1.654, "slab_gap_eV": 3.228, "highest_filled_state_shares": {"Si": 0.0, "O": 0.95, "Hf": 0.03, "La": 0.01, "Hg": 0.0}, "lowest_empty_state_shares": {"Si": 0.03, "O": 0.51, "Hf": 0.01, "La": 0.06, "Hg": 0.38}, "threshold_shift_V": -0.368, "largest_force_left_eV_per_angstrom": 0.08, "dopants": {"Hg": {"effective_coordination_number": 2.0, "oxygen_bond_angstrom": 1.993, "share_of_its_oxygens_on_Si": 0.75, "share_of_its_oxygens_on_Hf": 0.0}, "La": {"effective_coordination_number": 5.47, "oxygen_bond_angstrom": 2.422, "share_of_its_oxygens_on_Si": 0.52, "share_of_its_oxygens_on_Hf": 0.67}}, "Si_O_Si_bridges": 38, "oxygens_on_one_Si": 20, "O_O_bonds": 0}, "structure_from_the_learned_potentials": {"cell_angstrom": [10.5, 10.5, 29.0], "elements": "Si O Si O Si O Si Si O O O Si O Si O O O Si O O O O Si O Si O O O O Si O O O O O O Si Si Si Si Si O O O O O Si O O O O O O O O O Si O O O Si Si O O O Si O Si O O Si Si O O Hf Hf O O Hf O Hf O O O O Hf Hf O Hf O Hf O O Hf O O O O O Hf O Hf O O O O Hf O O O O Hf O O Hf O O Hf Hf O O Hf O Hf Hf O Hf O O O Hf O O O Hf O O O O O O Hf Hf O O La O O O O O La La O Hg O Hg La La O La O O", "tags": "0101000011111101111111011001100100101110100001111000001000010100110100101212211221211221122211122111212111112212111122111222121212212212221212221111111111111111111", "positions_angstrom": [[3.743, 9.258, 7.111], [3.684, 6.949, 12.072], [0.996, 9.025, 6.269], [4.14, 1.308, 10.721], [5.669, 6.847, 7.277], [3.729, 0.395, 7.324], [1.188, 6.043, 5.95], [9.689, 3.949, 5.718], [6.054, 7.131, 13.138], [9.958, 9.832, 18.387], [1.138, 5.157, 16.763], [8.696, 1.528, 9.131], [1.779, 7.126, 9.902], [2.229, 6.683, 11.413], [6.398, 7.084, 8.702], [6.198, 2.662, 17.614], [5.851, 0.972, 12.751], [7.366, 1.652, 18.108], [0.289, 4.618, 9.745], [8.758, 0.501, 10.408], [4.909, 3.781, 10.91], [2.055, 5.08, 11.564], [3.985, 4.706, 6.071], [7.49, 0.101, 17.904], [1.367, 3.857, 10.667], [5.349, 4.508, 5.145], [6.988, 3.467, 6.979], [8.19, 8.667, 9.263], [7.273, 9.037, 11.712], [10.188, 5.199, 8.384], [9.614, 4.097, 7.346], [3.695, 9.968, 12.587], [8.946, 6.193, 8.668], [3.477, 3.138, 6.309], [9.74, 8.688, 11.209], [4.702, 2.614, 8.391], [6.558, 0.349, 14.089], [7.397, 7.511, 12.333], [4.134, 2.764, 9.933], [4.295, 1.884, 7.007], [1.43, 4.243, 15.476], [2.595, 9.152, 5.961], [4.532, 5.652, 7.321], [8.241, 4.316, 5.013], [0.747, 9.041, 7.88], [2.552, 3.203, 9.78], [0.693, 9.019, 11.78], [7.686, 6.601, 10.98], [0.504, 9.982, 13.057], [8.18, 1.117, 5.975], [0.695, 7.567, 5.602], [9.844, 1.242, 7.984], [0.072, 10.287, 5.781], [0.232, 5.026, 5.132], [1.514, 9.569, 10.467], [2.716, 5.594, 5.546], [6.854, 4.629, 5.827], [5.634, 1.477, 6.194], [7.288, 1.22, 8.385], [6.432, 1.448, 15.288], [9.772, 1.103, 6.333], [8.45, 9.453, 10.639], [5.046, 8.304, 6.774], [3.22, 8.6, 8.504], [8.687, 3.009, 9.735], [7.832, 7.084, 9.397], [6.85, 6.189, 6.337], [1.746, 8.598, 9.149], [0.929, 5.877, 7.561], [10.278, 2.436, 5.534], [4.276, 0.964, 12.298], [7.044, 1.832, 6.889], [0.89, 7.405, 18.237], [3.092, 3.128, 21.974], [2.501, 3.238, 19.896], [1.844, 6.62, 23.561], [5.947, 4.875, 23.985], [8.752, 2.486, 17.818], [0.492, 5.464, 18.641], [0.697, 4.871, 23.987], [1.844, 3.122, 23.561], [0.327, 8.256, 15.834], [8.342, 3.122, 21.975], [2.027, 1.297, 19.53], [1.75, 2.668, 15.908], [9.755, 8.37, 22.457], [7.094, 3.123, 23.561], [8.714, 7.493, 13.364], [2.197, 8.132, 16.79], [0.699, 8.371, 23.981], [4.506, 8.374, 22.456], [5.621, 10.124, 22.171], [4.101, 8.546, 20.258], [3.976, 6.623, 19.638], [10.337, 0.603, 15.425], [0.699, 1.373, 23.984], [8.341, 6.626, 21.974], [4.482, 1.557, 20.352], [5.936, 6.622, 19.294], [4.378, 8.351, 13.486], [3.14, 4.876, 23.933], [7.862, 6.47, 19.803], [0.37, 6.619, 22.171], [8.276, 8.654, 16.025], [3.492, 2.024, 13.284], [9.023, 6.154, 18.091], [3.492, 10.387, 19.449], [9.655, 5.049, 20.333], [0.372, 3.123, 22.17], [3.09, 10.122, 21.973], [4.762, 0.089, 17.96], [9.756, 4.871, 22.458], [7.198, 1.784, 19.755], [2.554, 4.686, 14.448], [9.568, 9.488, 14.649], [9.629, 1.266, 20.32], [8.391, 1.376, 23.932], [1.842, 10.121, 23.558], [8.562, 9.969, 19.799], [2.299, 9.868, 17.692], [5.718, 9.534, 14.6], [9.756, 1.373, 22.457], [5.948, 1.373, 23.986], [7.092, 6.623, 23.56], [8.964, 3.151, 19.861], [3.141, 8.373, 23.931], [9.518, 8.086, 17.51], [3.14, 1.374, 23.926], [7.698, 8.312, 18.701], [8.388, 4.874, 23.929], [4.506, 4.874, 22.457], [3.805, 3.217, 18.402], [8.391, 8.373, 23.933], [8.34, 10.124, 21.975], [5.57, 3.174, 19.592], [5.62, 3.123, 22.172], [3.091, 6.623, 21.974], [5.949, 8.376, 23.984], [2.203, 5.325, 19.638], [0.368, 10.122, 22.171], [8.111, 0.073, 13.819], [4.508, 1.373, 22.455], [7.094, 10.123, 23.562], [5.62, 6.625, 22.17], [3.368, 8.072, 15.113], [7.407, 3.54, 15.355], [1.241, 7.59, 12.365], [7.274, 4.381, 19.676], [10.437, 4.087, 14.65], [3.719, 7.262, 17.789], [0.534, 3.367, 19.008], [5.995, 8.832, 17.137], [1.088, 1.764, 13.593], [0.693, 2.844, 11.702], [9.7, 5.814, 13.877], [5.288, 3.972, 15.27], [7.814, 3.517, 11.439], [4.504, 4.596, 13.041], [4.231, 2.228, 16.238], [7.121, 4.105, 13.221], [0.536, 1.226, 17.641], [4.474, 4.668, 20.402], [9.346, 8.241, 20.418]]}, "structure_after_r2SCAN": {"cell_angstrom": [10.5, 10.5, 29.0], "elements": "Si O Si O Si O Si Si O O O Si O Si O O O Si O O O O Si O Si O O O O Si O O O O O O Si Si Si Si Si O O O O O Si O O O O O O O O O Si O O O Si Si O O O Si O Si O O Si Si O O Hf Hf O O Hf O Hf O O O O Hf Hf O Hf O Hf O O Hf O O O O O Hf O Hf O O O O Hf O O O O Hf O O Hf O O Hf Hf O O Hf O Hf Hf O Hf O O O Hf O O O Hf O O O O O O Hf Hf O O La O O O O O La La O Hg O Hg La La O La O O", "tags": "0101000011111101111111011001100100101110100001111000001000010100110100101212211221211221122211122111212111112212111122111222121212212212221212221111111111111111111", "positions_angstrom": [[3.743, 9.258, 7.111], [3.755, 7.169, 11.93], [0.996, 9.025, 6.269], [4.066, 1.548, 10.725], [5.669, 6.847, 7.277], [3.729, 0.395, 7.324], [1.188, 6.043, 5.95], [9.689, 3.949, 5.718], [6.116, 7.183, 13.099], [10.192, 10.148, 18.148], [1.314, 5.465, 16.512], [8.699, 1.545, 9.112], [1.74, 7.181, 9.892], [2.274, 6.811, 11.393], [6.398, 7.084, 8.702], [6.456, 2.947, 17.357], [6.03, 1.132, 12.503], [7.611, 1.941, 17.872], [0.277, 4.716, 9.783], [8.743, 0.554, 10.4], [5.021, 3.965, 10.8], [2.089, 5.217, 11.586], [3.985, 4.706, 6.071], [7.727, 0.392, 17.691], [1.448, 4.016, 10.634], [5.349, 4.508, 5.145], [6.988, 3.467, 6.979], [8.222, 8.692, 9.247], [7.273, 9.071, 11.67], [10.188, 5.199, 8.384], [9.614, 4.097, 7.346], [3.784, 10.206, 12.526], [8.946, 6.193, 8.668], [3.477, 3.138, 6.309], [9.78, 8.803, 11.203], [4.702, 2.614, 8.391], [6.757, 0.546, 13.851], [7.475, 7.562, 12.315], [4.17, 2.958, 9.89], [4.295, 1.884, 7.007], [1.699, 4.508, 15.277], [2.595, 9.152, 5.961], [4.532, 5.652, 7.321], [8.241, 4.316, 5.013], [0.747, 9.041, 7.88], [2.631, 3.489, 9.674], [0.75, 9.139, 11.722], [7.742, 6.653, 10.964], [0.648, 10.152, 12.959], [8.18, 1.117, 5.975], [0.695, 7.567, 5.602], [9.844, 1.242, 7.984], [0.072, 10.287, 5.781], [0.232, 5.026, 5.132], [1.568, 9.651, 10.408], [2.716, 5.594, 5.546], [6.854, 4.629, 5.827], [5.634, 1.477, 6.194], [7.288, 1.22, 8.385], [6.657, 1.666, 15.028], [9.772, 1.103, 6.333], [8.461, 9.505, 10.617], [5.046, 8.304, 6.774], [3.22, 8.6, 8.504], [8.747, 3.046, 9.633], [7.848, 7.113, 9.376], [6.85, 6.189, 6.337], [1.748, 8.634, 9.131], [0.929, 5.877, 7.561], [10.278, 2.436, 5.534], [4.416, 1.179, 12.251], [7.044, 1.832, 6.889], [1.122, 7.72, 18.039], [3.373, 3.465, 21.706], [2.777, 3.576, 19.638], [2.124, 6.956, 23.292], [6.228, 5.211, 23.716], [8.994, 2.781, 17.56], [0.741, 5.779, 18.407], [0.978, 5.207, 23.718], [2.125, 3.459, 23.292], [0.522, 8.561, 15.653], [8.623, 3.458, 21.706], [2.307, 1.632, 19.317], [1.98, 2.938, 15.75], [10.036, 8.707, 22.188], [7.375, 3.459, 23.292], [8.775, 7.618, 13.331], [2.394, 8.456, 16.599], [0.98, 8.707, 23.712], [4.787, 8.711, 22.188], [5.902, 10.46, 21.902], [4.398, 8.875, 19.992], [4.233, 6.945, 19.378], [10.465, 0.91, 15.249], [0.98, 1.709, 23.715], [8.622, 6.962, 21.705], [4.758, 1.896, 20.084], [6.174, 6.919, 18.974], [4.525, 8.573, 13.322], [3.421, 5.212, 23.664], [8.096, 6.769, 19.56], [0.65, 6.955, 21.902], [8.446, 8.922, 15.866], [3.772, 2.213, 13.355], [9.257, 6.46, 17.869], [3.754, 10.715, 19.192], [9.911, 5.374, 20.082], [0.653, 3.459, 21.902], [3.371, 10.458, 21.704], [5.014, 0.396, 17.714], [10.037, 5.207, 22.189], [7.456, 2.115, 19.512], [2.921, 4.953, 14.37], [9.72, 9.772, 14.511], [9.898, 1.599, 20.054], [8.672, 1.712, 23.664], [2.124, 10.457, 23.289], [8.812, 10.288, 19.557], [2.53, 10.199, 17.473], [5.926, 9.729, 14.376], [10.038, 1.71, 22.188], [6.229, 1.709, 23.717], [7.373, 6.96, 23.291], [9.225, 3.474, 19.6], [3.422, 8.709, 23.662], [9.744, 8.385, 17.322], [3.421, 1.711, 23.657], [7.928, 8.625, 18.533], [8.669, 5.21, 23.66], [4.787, 5.21, 22.189], [4.059, 3.553, 18.129], [8.672, 8.71, 23.664], [8.621, 10.461, 21.707], [5.826, 3.504, 19.307], [5.901, 3.46, 21.904], [3.372, 6.96, 21.705], [6.23, 8.712, 23.715], [2.462, 5.653, 19.377], [0.648, 10.458, 21.902], [8.301, 0.272, 13.539], [4.789, 1.709, 22.186], [7.375, 10.46, 23.293], [5.901, 6.961, 21.901], [3.507, 8.351, 14.909], [7.74, 3.739, 15.164], [1.285, 7.715, 12.347], [7.532, 4.705, 19.416], [10.774, 4.296, 14.375], [3.937, 7.579, 17.544], [0.788, 3.691, 18.76], [6.215, 9.084, 16.948], [1.338, 1.914, 13.494], [0.842, 2.907, 11.603], [9.923, 6.002, 13.685], [5.634, 4.273, 15.075], [8.048, 3.686, 11.347], [4.815, 4.916, 12.907], [4.476, 2.564, 15.938], [7.466, 4.456, 13.066], [0.79, 1.54, 17.468], [4.733, 4.988, 20.135], [9.648, 8.573, 20.155]]}, "run_times": ["melt and quench of 2 cells with the learned potential PET-MAD, 64 runs (163 atoms): 2,840 to 6,545 s each on 4 vCPUs (AMD EPYC, Intel Xeon).", "r²SCAN relaxation, 112 runs (163 atoms): 130 to 1,193 s each on 16 vCPUs (AMD EPYC, Intel Xeon).", "HSE06 single point, 4 runs (163 atoms): 837 to 1,008 s each on 16 vCPUs (Intel Xeon)."]}